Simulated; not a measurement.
{"film": "amorphous In–Sn–Zn oxide (In:Sn:Zn = 1:1:1)", "defect": "a proton", "series": "Protons in whole cells of amorphous oxides, from film to film", "method": "Plane-wave PAW DFT in our DFT code, at the one k-point (¼, ¼, ¼) and at the film's own fixed lattice. r²SCAN found the structures, with the middle of a smooth cutoff at 330 eV in the searches and then at 540 eV. HSE06, DD-PBE0 and HISS are single points at those structures, at 510 eV. DD-PBE0 has 1/ε∞ = 0.256 of exact exchange, by the film's calculated ε∞, and HISS is a double range-separated hybrid. An even number of electrons was relaxed without spin, and then tested for a lower magnetic state in r²SCAN, but not in the hybrids. \"HSE06, relaxed\" has each structure converged again in HSE06. The search alone was at the k-point (½, ½, ½). A site is named by the metals about its O in the perfect film. The proton was relaxed from three starts on every O, and from more on the lower ones, with no anneal of the film. The hydride was relaxed in holes throughout the cell, and again about the lowest. A minimum or a hop wasn't kept if its atoms that move over 0.5 Å are 20 or more, and form a chain across the cell, and so join their own images. A glass can relax for good when it's disturbed. So at low or limiting minima the defect was undone and the film relaxed, and any gain of over 0.05 eV was added back there, and at each minimum that is nearer to that film than to the first. That test can miss a gain, so a low site may still owe some of its depth to one. It can also find a gain that a form hadn't taken, which puts that form too high. At −1, H was also searched throughout the cell as a hydroxyl beside two electrons that metals trap, mostly by drawing two metals together as the O between them made way, or by making room for a lone pair on any Sn, Sb or Ge. That search was at (¼, ¼, ¼), and passed over any form whose undoing left the glass itself lower. Each such form has its own correction for images. It had no hops, so how fast it arises is unknown. Hops between those minima were then tried in rounds, the likeliest to carry the flow first, by nudged elastic bands or from guessed saddles, and each saddle was converged and relaxed down both sides. It gets the lesser of their gains, and lies no lower than either. A converged elastic band also joins its own ends, at its top, and a low one that failed to was run longer, with twice the images. A band can step over a narrow saddle or a gain, or pass through a minimum or a hop that spans the cell, and so may join its ends too low. The search paired only minima whose O lie within 3.5 Å in the perfect film, and tried at most two hops between two O. But the film can shift two O together, so a last stage also allowed pairs whose O lie further apart, and any hop that was guessed to be low. It tried those that were likely to lower the way across, in up to six rounds. The long-range barrier is the top of the lowest way that was found from a site to its own periodic image, over the cell's lowest site, without the zero-point energy. The diffusivity D is that of one defect in equilibrium on the whole periodic network, as the mean of three axes. The search aims at the lowest way in any direction, so D is often that of one channel, which repeats from cell to cell. Rates are from harmonic transition-state theory with quantum modes and no thermal expansion, times Skodje and Truhlar's tunnelling factor for a parabolic barrier. A prefactor is one saddle's rate divided by exp(−barrier/kT), so it includes the zero-point energy, which the barrier leaves out. Every method's rate has r²SCAN's prefactor, in which any other mode within 15 cm⁻¹ of zero counts as 15. The modes are the whole cell's, at the search's settings. A site's share of the time includes its vibrations' free energy, and a rate from the lowest site counts only for that site's share. Only the sites and saddles that matter most were converged at 540 eV, and have their own hybrids and modes. The rest keep the search's energies, moved as those moved on average, though a hybrid can reorder them by a few tenths of an eV. A step's free energy is never taken as lower than that of either end. Where unconverged minima more than halved D in that way, the weightiest were converged too. A missed hop would make D too low, and a missed deeper site too high. A real film also has rarer and deeper sites than one cell, and other defects that trap, so fewer defects should move more slowly there. A formation energy has the Fermi level at the same method's conduction edge, with the atoms at rest, counts O from ½O₂ and H from ½H₂, and has Kumagai and Oba's correction for a charge's images, as the mean over the cell's converged structures at that charge. The level is the Fermi level at which the lowest forms that were found at the two charges tie, wherever they lie in the cell. It's counted from that edge, so one in the gap is negative. D at the edge is for the Fermi level at the conduction edge, if the proton freely becomes the cell's lowest hydride or, where that was searched, its lowest hydroxyl beside two trapped electrons, which are assumed not to move. It counts H's own three modes in each. A hydride can in fact hop, which may raise it by several decades where the (+1/−1) level is in the gap, while a lower form at −1 would lower it. A metal counts as bonded to O and to H within 2.65 and 2.45 Å for In, 2.6 and 2.35 Å for Sn and 2.5 and 2.25 Å for Zn. A bond to O is broken or made if it passes that by 0.15 Å on both sides.", "film's_making": "The film is modelled by 6 cubic and periodic cells of 150 atoms, with no surface and no hydrogen of their own. They're fully oxidised (In at +3, Sn at +4, Zn at +2), so no cation dopes them, and they have no carriers. A learned potential cooled each from a melt, at 30 K/ps from 1,900 to 700 K, at no pressure. Its cations began mixed at random, and cells so small can't show whether they would separate. 1 more of this film's cells was dropped for beginning to crystallise. r²SCAN relaxed the cells to zero pressure, though a cube keeps a shear stress, mostly of 1 to 2 GPa, and aged them: it put a vacancy (neutral, and +2) or a proton at each O, or a hydride beside each metal atom, relaxed, undid that and relaxed again, and kept forms that were over 0.04 eV lower with no O–O or metal–metal bond. A wider search can still find lower ones. A sputtered or ALD film isn't made so, and its structure may differ.", "known_errors": "The following tests are of the same methods in amorphous In–Ga–Zn oxides, and not in this film. In six cells of different compositions, r²SCAN's search went on with more starts at every O and about 70% more hops, but within its limits on which minima it pairs. That moved the barrier by at most 0.04 eV (3%), and D at 300 °C by at most 0.4 of a decade. An anneal by a learned potential, of 32 ps at up to 900 K, then led to a deeper site in two, by 0.12 and 0.18 eV (9 and 15% of the barrier, and about a decade in D), or in all six, by up to 0.5, if changes that span the cell count. In 14 cells the lowest site and the two weightiest saddles were converged again in a cell eight times as large, in r²SCAN at the lower cutoff and with no new search. The heights of 27 saddles moved by 0.12 eV (root mean square; 9% of the mean barrier), and by up to 0.3, while 1 didn't converge. None of those cells was of lowered density. Some of a site's depth in a hybrid may be a gain of the film's that r²SCAN lacks. The remaining tests were of single hops in such films. At the full cutoff and with opposite finite differences, 12 hops' r²SCAN prefactors moved by 0.08 of a decade (root mean square; 20%), but the harmonic approximation itself wasn't tested. At the same structures, 31 r²SCAN barriers differed in VASP by 0.05 eV (root mean square; 6%). Against the RPA at the same structures, 36 barriers of defects with H were on average 12% lower in r²SCAN, and 7 to 8% in HSE06 and DD-PBE0, while HISS's scattered by 12%. For 24 of bare vacancies, the root mean square difference was 5% in HSE06 and DD-PBE0, 10% in r²SCAN and 14% in HISS.", "lab_check": "Nothing that this method gives for defects in this film has been checked against measurements. Against six measured amorphous oxides with Sn or Mg, HSE06's gaps were on average 31% too narrow, and HISS's and DD-PBE0's 12 and 15% off (root mean squares). What follows is of the same method in oxides of In, Ga and Zn alone. For H⁺ in crystalline In₂O₃, HSE06's diffusivity at 450 °C was 6 times the measured one, within our bar of 30 times, but its activation energy was 44% (0.21 eV) too high, which misses our bar of 25%. In amorphous InGaZnO₄, HSE06's diffusivity (a geometric mean of eight cells) was off from four measured ones by a factor of 12 (from the logarithms' root mean square), within the bar of 30, being about 12 times too low at 100 °C and 19 times too high at 400. Its activation energy was 54% (0.44 eV) over the slope through those four, which misses the bar of 25%, and the other methods' were 46 to 68% over. The search was widened after the first comparison, in which HSE06 had a factor of 14 and 61%. The four are from one study, by way of a later paper's figure, of films rich in H whose ratio we took to be 1:1:1, and don't lie on one line: deuterium's slope up to 200 °C is 0.89 eV, and H's from 300 °C is 1.29. In crystalline ZnO, where we set no bar as measured slopes disagree, HSE06's diffusivity at 300 °C was about 85 times two measured ones, which traps may lower. Models of films' anneals and transistors' drift that were built on like calculations have missed their tests against measurements.", "cell": {"name": "cell 2", "atoms": "In20 Sn20 Zn20 O90", "side_Å": 12.4, "film's_density_g/cm³": 6.49, "defects_per_cm³": "5e+20"}, "search": "408 relaxations and 386 tried hops (26 of them in the last stage) gave 345 minima and 295 saddles that were kept. Of those, 6 sites and 13 tops were converged at 540 eV and kept, which in r²SCAN at 300 °C have 99% of the defect's time and 78% of the resistance. The main ones are given.", "lowest_sites": [{"site": "O 84 (InZn2)", "hydrogen": [{"nearest_O_Å": 0.972, "next_O_Å": 2.12, "between_those_O_Å": 2.95, "nearest_O's_metals": "Zn at 1.95 Å (5 O), In at 2.12 Å (5 O)", "Bader_charge_e": 0.6}], "film's_change": {"furthest_move": "Zn by 0.95 Å", "move_over_0.5_Å": "1 Zn", "bonds_broken": "1 Zn–O", "bonds_made": "2 Zn–O"}, "over_the_lowest_eV": {"r²SCAN": 0.0, "HSE06": 0.07, "DD-PBE0": 0.09, "HISS": 0.34, "HSE06, relaxed": 0.07}, "share_of_the_defect's_time_in_r²SCAN": {"100 °C": "33%", "400 °C": "25%"}}, {"site": "O 84 (InZn2)", "hydrogen": [{"nearest_O_Å": 0.973, "next_O_Å": 2.11, "between_those_O_Å": 2.95, "nearest_O's_metals": "Zn at 1.95 Å (5 O), In at 2.11 Å (5 O)", "Bader_charge_e": 0.6}], "film's_change": {"furthest_move": "Zn by 0.97 Å", "move_over_0.5_Å": "1 Zn", "bonds_broken": "1 In–O and 1 Zn–O", "bonds_made": "1 In–O and 2 Zn–O"}, "over_the_lowest_eV": {"r²SCAN": 0.01, "HSE06": 0.12, "DD-PBE0": 0.14, "HISS": 0.46, "HSE06, relaxed": 0.07}, "share_of_the_defect's_time_in_r²SCAN": {"100 °C": "62%", "400 °C": "45%"}, "notes": ["Converging it again in HSE06 moved an atom by 0.5 Å, to the same structure as another site, so the two count once in relaxed HSE06."]}, {"site": "O 84 (InZn2)", "hydrogen": [{"nearest_O_Å": 0.987, "next_O_Å": 1.8, "between_those_O_Å": 2.79, "nearest_O's_metals": "Zn at 1.94 Å (5 O), In at 2.12 Å (5 O)", "Bader_charge_e": 0.61}], "film's_change": {"furthest_move": "Zn by 1.39 Å", "move_over_0.5_Å": "4 Zn, 3 O and 1 In", "bonds_broken": "6 Zn–O", "bonds_made": "5 Zn–O"}, "over_the_lowest_eV": {"r²SCAN": 0.07, "HSE06": 0.0, "DD-PBE0": 0.0, "HISS": 0.0, "HSE06, relaxed": 0.0}, "share_of_the_defect's_time_in_r²SCAN": {"100 °C": "0%", "400 °C": "0%"}}], "lowest_way_across_in_r²SCAN": {"steps": 22, "sites": "O 134 (InSn2), O 118 (In2Sn), O 120 (In3Zn), O 110 (InSnZn), O 146 (SnZn2), O 65 (SnZn3), O 79 (InSnZn), O 84 (InZn2), O 122 (In2Zn2), O 74 (InSnZn), O 136 (InSnZn), O 134 (InSn2)"}, "limiting_steps": [{"step": "the proton moves to another O", "top": "a saddle", "sites": ["InSnZn", "InSn2"], "H_moves_Å": 1.02, "film's_change": {"furthest_move": "O by 0.84 Å", "move_over_0.5_Å": "2 O and 1 Zn", "bonds_broken": "2 Sn–O and 1 Zn–O", "bonds_made": "1 In–O and 1 Zn–O"}, "hydrogen": [{"nearest_O_Å": 1.149, "next_O_Å": 1.3, "between_those_O_Å": 2.36, "nearest_O's_metals": "Sn at 2.16 Å (6 O), In at 2.18 Å (5 O), Sn at 2.37 Å (6 O)", "Bader_charge_e": 0.6}], "atoms_within_3.5_Å_of_the_moving_H_xyz": "H 0.00 0.00 0.00; O -0.66 0.31 -0.89; O 1.07 -0.61 0.43; Sn 0.63 -1.25 -1.63; Zn 0.24 -1.07 2.26; In -0.53 2.45 -0.49; O -1.33 -1.90 1.48; In 2.23 0.92 1.34; O 0.74 0.72 2.81; O 1.55 2.58 0.29; O -1.46 -2.05 -1.75; Sn -2.81 -0.60 -1.28; O 2.10 -0.07 -2.47; O 0.93 -3.04 -0.89; O -1.79 2.60 1.15; O -3.14 1.26 -0.80", "imaginary_wavenumber_cm⁻¹": 741, "over_the_lowest_site_eV": {"r²SCAN": 1.43, "HSE06": 1.51, "DD-PBE0": 1.53, "HISS": 1.9, "HSE06, relaxed": 1.5}, "prefactor_from_r²SCAN's_lowest_site_THz": {"100 °C": 120.0, "200 °C": 54.0, "300 °C": 33.0, "400 °C": 23.0}, "share_of_the_network's_resistance_in_r²SCAN": {"100 °C": "69%", "400 °C": "54%"}, "sets_the_barrier_in": ["r²SCAN", "HSE06", "DD-PBE0", "HSE06, relaxed"]}, {"step": "the proton turns on its O", "top": "a saddle", "sites": ["InSn2"], "H_moves_Å": 2.22, "film's_change": {"furthest_move": "O by 0.78 Å", "move_over_0.5_Å": "2 O and 1 Zn", "bonds_broken": "2 Zn–O", "bonds_made": "2 Zn–O"}, "hydrogen": [{"nearest_O_Å": 0.966, "next_O_Å": 2.17, "between_those_O_Å": 2.75, "nearest_O's_metals": "Sn at 2.08 Å (6 O), In at 2.19 Å (5 O)", "Bader_charge_e": 0.56}], "atoms_within_3.5_Å_of_the_moving_H_xyz": "H 0.00 0.00 0.00; O 0.73 -0.11 0.62; O -1.94 0.50 0.82; In 0.80 1.97 1.26; Sn -2.05 -1.37 0.31; O -1.60 -0.75 -1.79; Sn 1.76 -1.84 0.10; O -0.46 -2.51 -0.08; O 1.86 2.13 -0.62; In -0.70 1.02 -2.74; O 1.26 -1.92 -1.98; O 3.24 -0.73 -0.84; O -0.69 2.11 2.65; O -2.03 2.28 -1.65; Sn -0.67 -2.55 -2.27", "imaginary_wavenumber_cm⁻¹": 125, "over_the_lowest_site_eV": {"r²SCAN": 1.33, "HSE06": 1.33, "DD-PBE0": 1.35, "HISS": 1.57, "HSE06, relaxed": 1.29}, "prefactor_from_r²SCAN's_lowest_site_THz": {"100 °C": 28.0, "200 °C": 31.0, "300 °C": 34.0, "400 °C": 35.0}, "share_of_the_network's_resistance_in_r²SCAN": {"100 °C": "15%", "400 °C": "7%"}}, {"step": "the proton moves to another O", "top": "a saddle", "sites": ["InSnZn2", "In2SnZn"], "H_moves_Å": 2.37, "film's_change": {"furthest_move": "In by 0.92 Å", "move_over_0.5_Å": "1 In and 1 O", "bonds_broken": "1 In–O, 1 Sn–O and 1 Zn–O", "bonds_made": "1 In–O and 1 Zn–O"}, "hydrogen": [{"nearest_O_Å": 1.178, "next_O_Å": 1.32, "between_those_O_Å": 2.47, "nearest_O's_metals": "Zn at 1.99 Å (4 O), Sn at 2.12 Å (5 O), In at 2.30 Å (6 O)", "Bader_charge_e": 0.6}], "atoms_within_3.5_Å_of_the_moving_H_xyz": "H 0.00 0.00 0.00; O 0.99 0.62 -0.14; O -0.85 -0.94 0.33; Sn 1.77 -1.02 0.96; Zn 1.07 0.67 -2.12; O 0.75 0.03 2.36; Zn -1.45 -0.08 2.15; In -2.37 -0.37 -1.14; O -0.69 -0.03 -2.57; O 1.57 -2.22 -0.58; In 0.96 2.20 1.54; O -2.29 1.66 -0.70; O -1.13 1.96 1.91; In -0.46 -2.98 -0.60", "imaginary_wavenumber_cm⁻¹": 924, "over_the_lowest_site_eV": {"r²SCAN": 1.74, "HSE06": 1.86, "DD-PBE0": 1.88, "HISS": 2.22, "HSE06, relaxed": 1.82}, "prefactor_from_r²SCAN's_lowest_site_THz": {"100 °C": 4300.0, "200 °C": 1800.0, "300 °C": 1000.0, "400 °C": 730.0}, "share_of_the_network's_resistance_in_r²SCAN": {"100 °C": "0%", "400 °C": "4%"}}, {"step": "the proton turns on its O", "top": "a saddle", "sites": ["In2Sn"], "H_moves_Å": 2.74, "film's_change": {"furthest_move": "O by 0.72 Å", "move_over_0.5_Å": "1 O"}, "hydrogen": [{"nearest_O_Å": 0.975, "next_O_Å": 1.9, "between_those_O_Å": 2.85, "nearest_O's_metals": "In at 2.09 Å (5 O), In at 2.19 Å (5 O)", "Bader_charge_e": 0.57}], "atoms_within_3.5_Å_of_the_moving_H_xyz": "H 0.00 0.00 0.00; O 0.37 -0.89 0.14; O -1.06 1.58 0.07; Sn 0.67 1.95 1.06; In -1.24 -1.81 -0.82; O 1.92 1.54 -0.44; In 1.35 -1.41 2.03; O -1.88 -0.19 -2.10; O 1.71 0.80 2.30; Sn -1.62 1.87 -1.86; O -2.44 -0.50 1.88; In 3.15 -0.08 -1.01; O 0.18 1.88 -2.75; O -0.70 2.11 2.57; O 2.02 -0.77 -2.69", "imaginary_wavenumber_cm⁻¹": 203, "over_the_lowest_site_eV": {"r²SCAN": 1.61, "HSE06": 1.61, "DD-PBE0": 1.63, "HISS": 1.87, "HSE06, relaxed": 1.6}, "prefactor_from_r²SCAN's_lowest_site_THz": {"100 °C": 8.9, "200 °C": 9.8, "300 °C": 10.0, "400 °C": 11.0}, "share_of_the_network's_resistance_in_r²SCAN": {"100 °C": "0%", "400 °C": "2%"}, "sets_the_barrier_in": ["HISS"]}], "long-range_barrier_eV": {"r²SCAN": 1.43, "HSE06": 1.5, "DD-PBE0": 1.53, "HISS": 1.87, "HSE06, relaxed": 1.5}, "its_range_across_methods": {"eV": 0.44, "percent_of_their_mean": 28}, "that_barrier_plus_the_lowest_site's_formation_energy_eV": {"r²SCAN": -0.3, "HSE06": -0.13, "DD-PBE0": 0.2, "HISS": 0.32, "HSE06, relaxed": -0.07}, "level_(+1/−1)_between_the_lowest_forms,_with_H⁻_alone_at_−1,_from_the_conduction_edge_eV": {"r²SCAN": 1.37, "HSE06": 1.25, "DD-PBE0": 0.93, "HISS": 0.98, "HSE06, relaxed": 1.2}, "that_level_with_the_lower_of_H⁻_and_a_hydroxyl_beside_two_trapped_electrons_eV": {"r²SCAN": 0.88, "HSE06": 0.74, "DD-PBE0": 0.43, "HISS": 0.56, "HSE06, relaxed": 0.67}, "methods_agree_on_that_one's_sign": true, "diffusivity": {"100 °C": {"log10_of_D_in_cm²/s": {"r²SCAN": -20.1, "HSE06": -19.9, "DD-PBE0": -20.1, "HISS": -24.3, "HSE06, relaxed": -19.8}, "range_in_decades": 4.6, "log10_of_D_at_the_edge": "the same", "proton's_over_deuteron's_in_r²SCAN": 3.1}, "200 °C": {"log10_of_D_in_cm²/s": {"r²SCAN": -16.4, "HSE06": -16.3, "DD-PBE0": -16.4, "HISS": -19.3, "HSE06, relaxed": -16.1}, "range_in_decades": 3.2, "log10_of_D_at_the_edge": "the same", "proton's_over_deuteron's_in_r²SCAN": 2.5}, "300 °C": {"log10_of_D_in_cm²/s": {"r²SCAN": -14.0, "HSE06": -13.9, "DD-PBE0": -14.0, "HISS": -16.0, "HSE06, relaxed": -13.8}, "range_in_decades": 2.3, "log10_of_D_at_the_edge": "the same", "proton's_over_deuteron's_in_r²SCAN": 2.2}, "400 °C": {"log10_of_D_in_cm²/s": {"r²SCAN": -12.3, "HSE06": -12.2, "DD-PBE0": -12.3, "HISS": -13.7, "HSE06, relaxed": -12.1}, "range_in_decades": 1.6, "log10_of_D_at_the_edge": "the same", "proton's_over_deuteron's_in_r²SCAN": 1.9}}, "Arrhenius_fit_of_D": {"activation_energy_eV": {"r²SCAN": 1.3, "HSE06": 1.28, "DD-PBE0": 1.3, "HISS": 1.77, "HSE06, relaxed": 1.28}, "log10_of_D0_in_cm²/s": {"r²SCAN": -2.6, "HSE06": -2.6, "DD-PBE0": -2.6, "HISS": -0.5, "HSE06, relaxed": -2.5}}, "notes": ["The defect was undone at 66 minima of charge +1, and the film gained under 0.05 eV at each."], "run_times": ["rough r²SCAN relaxations of a search, in our DFT code, 72 runs (150 atoms): 33 to 423 s each on 4 vCPUs (AMD EPYC, Intel Xeon).", "rough r²SCAN searches for saddles, from guesses or nudged elastic bands, with their descents, in our DFT code, 384 runs (151 atoms): 63 to 3,218 s each on 4 vCPUs (AMD EPYC, Intel Xeon).", "rough r²SCAN nudged elastic bands with twice the images, and their saddles and descents, in our DFT code (151 atoms): 2,895 s on 8 vCPUs (Intel Xeon).", "r²SCAN relaxation and single point, in our DFT code, 6 runs (151 atoms): 185 to 766 s each on 8 vCPUs (AMD EPYC, Intel Xeon).", "single points in HSE06, DD-PBE0, HISS, with the search for lower states, in our DFT code, 19 runs (151 atoms): 37 to 63 s each on one H100.", "HSE06 relaxation and single point, in our DFT code, 6 runs (151 atoms): 21 to 27 s each on one H100.", "the whole cell's rough r²SCAN force constants, by finite differences, in our DFT code, 19 runs (151 atoms): 103 to 172 s each on one H100.", "r²SCAN saddle search and single point, in our DFT code, 13 runs (151 atoms): 179 to 704 s each on 8 vCPUs (AMD EPYC, Intel Xeon).", "HSE06 saddle search and single point, in our DFT code, 13 runs (151 atoms): 27 to 64 s each on one H100.", "the molecule H₂ in each method, in our DFT code (2 atoms): 73 s on one H200."]}